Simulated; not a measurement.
{"formula": "GeSiS3", "space_group": "P2_1/c", "property": "lattice thermal conductivity", "of": {"temperature_K": 300}, "method": {"name": "the phonons' Boltzmann equation with three-phonon, four-phonon and isotope scattering, and wave-like tunnelling between branches, on forces from r²SCAN+rVV10", "program": "The DFT code, phono3py 4.13 and FourPhonon 1.3, with our own scripts for the force constants", "known_error": "In our test of r²SCAN+rVV10 near 300 K on 14 crystals of layers or chains, and none of molecules, it was typically a factor of 1.4 from the measured value, and mostly too high."}, "notes": ["The crystal is taken as perfectly ordered, and any mixing of its elements on one kind of site, as in a solid solution, would usually lower the conductivity, and greatly if their masses differ widely.", "The conductivity is a mean over directions, for the perfect lattice as it is at 0 K, whether or not that survives to this temperature.", "The force constants were fitted to the forces in 70 randomly displaced supercells, with Born charges found by perturbation theory with r²SCAN.", "Across weak bonds the value is the least sure: in three layered crystals, other random supercells moved it by 11 to 24%, and the ratio of the best direction to the worst by up to 37%.", "The strongest bonds set the cubic forces' share, which says little of a loosely held atom.", "The carriers' medians are weighted by the heat that each mode carries, and that of the free path needn't be the product of the other two. These medians follow whichever modes still carry the heat, so more scattering can raise them.", "The carriers' speed along a direction is only its part that way, and the figures that name no direction are of the mean.", "Branches are counted from the lowest at each wavevector.", "The phonons' mesh has 315 wavevectors, and a listed mode's share of the heat is that of all its equivalent wavevectors together. The modes nearest Γ also stand for the longer waves that the mesh misses, so their shares, and those of the lowest frequencies, depend on the mesh.", "Tunnelling between branches is in the conductivity, and is left out of the shares of the heat and of the medians.", "The grains' walls are taken to scatter every phonon. The values by axis within one grain have the bulk crystal's tunnelling.", "An element's sites are numbered in the order in which the structure lists them.", "Wavevectors q are in the reciprocal axes of the conventional cell.", "The remaining notes are on the crystal's structure and ground state.", "The gap in r²SCAN+rVV10 is typically 20 to 30% too narrow, by our tests."], "values": {"conductivity_W_per_m_K": 1.8, "conductivity_by_axis_W_per_m_K": {"a": 1.2, "b": 1.1, "c": 3.4}, "principal_conductivities_W_per_m_K": [1.0, 1.1, 3.4], "isotopically_pure_conductivity_W_per_m_K": 1.9, "conductivity_in_100_nm_grains_W_per_m_K": 1.3, "conductivity_by_axis_within_one_100_nm_grain_W_per_m_K": {"a": 0.77, "b": 0.82, "c": 2.5}, "frequency_below_which_heat_is_carried_in_100_nm_grains_cm-1": {"50%": 41, "90%": 264}, "percent_of_heat_by_the_lowest_three_branches_in_100_nm_grains": 61, "lattice_thermal_diffusivity_mm2_per_s": 1.2, "isochoric_heat_capacity_MJ_per_m3_K": 1.53, "heat_carriers": {"median_free_path_nm": 35, "median_speed_km_per_s": 2.1, "median_lifetime_ps": 14, "percent_of_heat_capacity_that_carries_half_the_heat": 0.62}, "heat_carriers_along_the_best_direction": {"median_speed_km_per_s": 1.8, "median_lifetime_ps": 12, "percent_of_heat_capacity_that_carries_half_the_heat": 0.73}, "heat_carriers_along_the_worst_direction": {"median_speed_km_per_s": 1.6, "median_lifetime_ps": 29, "percent_of_heat_capacity_that_carries_half_the_heat": 0.15}, "frequency_below_which_heat_is_carried_cm-1": {"50%": 35, "90%": 195}, "percent_of_heat_by_frequency_cm-1": {"0 to 50": 71, "50 to 100": 12, "100 to 150": 3, "150 to 200": 5, "200 to 250": 2, "250 to 300": 1, "300 to 350": 0, "350 to 400": 1, "400 to 450": 0, "450 to 500": 2, "over 500": 3}, "percent_of_heat_by_branch": {"1": 24, "2": 25, "3": 24, "4": 3, "5": 1, "6": 1, "7 to 60": 23}, "modes_that_carry_the_most_heat": [{"branch": 3, "at": "q = (0, 0, 1/9)", "equivalent_wavevectors": 2, "frequency_cm-1": 32, "speed_km_per_s": 4.9, "lifetime_ps": 29, "percent_of_heat": 3.7}, {"branch": 1, "at": "q = (0, 0, 1/9)", "equivalent_wavevectors": 2, "frequency_cm-1": 14, "speed_km_per_s": 2.5, "lifetime_ps": 97, "percent_of_heat": 3.4}, {"branch": 3, "at": "q = (1/7, 0, −1/9)", "equivalent_wavevectors": 2, "frequency_cm-1": 34, "speed_km_per_s": 4.6, "lifetime_ps": 24, "percent_of_heat": 3.1}, {"branch": 3, "at": "q = (1/7, 0, 0)", "equivalent_wavevectors": 2, "frequency_cm-1": 21, "speed_km_per_s": 2.8, "lifetime_ps": 44, "percent_of_heat": 2.3}, {"branch": 3, "at": "q = (1/7, 0, 1/9)", "equivalent_wavevectors": 2, "frequency_cm-1": 36, "speed_km_per_s": 4.0, "lifetime_ps": 30, "percent_of_heat": 2.3}, {"branch": 2, "at": "q = (0, 1/5, 1/9)", "equivalent_wavevectors": 4, "frequency_cm-1": 23, "speed_km_per_s": 2.6, "lifetime_ps": 33, "percent_of_heat": 2.3}, {"branch": 2, "at": "q = (1/7, 0, 0)", "equivalent_wavevectors": 2, "frequency_cm-1": 16, "speed_km_per_s": 2.1, "lifetime_ps": 70, "percent_of_heat": 2.1}, {"branch": 1, "at": "q = (1/7, 1/5, −1/9)", "equivalent_wavevectors": 4, "frequency_cm-1": 21, "speed_km_per_s": 2.3, "lifetime_ps": 35, "percent_of_heat": 2.0}], "heat_capacity_weighted_anharmonic_linewidth_percent_of_frequency": 2.2, "cubic_forces_at_classical_thermal_displacements_percent_of_harmonic": 16, "four_phonon_percent_of_heat_carrying_phonons_scattering": 11, "tunnelling_percent_of_conductivity": 7}, "structure": {"cell": {"a": 7.05, "b": 10.491, "c": 6.562, "beta": 107.14}, "sites": [["Ge", "4e", 0.1244, 0.0429, 0.2774], ["Si", "4e", 0.3083, 0.7245, 0.4861], ["S", "4e", 0.0492, 0.664, 0.9], ["S", "4e", 0.2169, 0.5296, 0.4398], ["S", "4e", 0.5084, 0.7355, 0.8039]], "relaxed_in": "r²SCAN+rVV10", "starting_structure": "a calculated one from the Alexandria database"}, "ground_state": {"method": "r²SCAN+rVV10", "program": "dft", "energy_above_hull_meV_per_atom": 26, "magnetic_order": "none"}, "notes_on_the_results": {"notes": ["The direction of the lowest principal value lies along the normal to b and c.", "The conductivity would be 13% higher without four-phonon scattering, and unchanged in the relaxation-time approximation.", "Our own correction for the longest sound waves, which phono3py's mesh samples poorly, gives 15% of the conductivity.", "Tunnelling isn't calculated again for the mean values without four-phonon scattering, with one isotope of each element and in grains, but is held at 0.13 W/(m K).", "By the fitted force constants, the lowest optical mode at Γ is 55 cm⁻¹, with 68% of its kinetic energy on Ge and 31% on S (14% on S2); and the lowest mode of the waves that double the cell, at q = (0, 1/2, 0), is 31 cm⁻¹, with 49% of its kinetic energy on S (21% on S3 and 14% on S2), 35% on Ge and 16% on Si. Under 40 cm⁻¹ the fit can be off by tens of cm⁻¹, and can hide a weak instability.", "A separate calculation of its harmonic spectrum, by frozen waves, found no imaginary mode at its own wavevectors."]}, "run_times": {"this_property": ["Drawing of randomly displaced supercells: 1 s on 4 vCPUs (AMD EPYC).", "r²SCAN+rVV10 single point, 74 runs: from 9 s (60 atoms, 4 k-points) to 40 s (100 atoms, 6 k-points) on 16 vCPUs (AMD EPYC), summing to 22 min.", "r²SCAN DFPT permittivity and Born charges with their ground state (20 atoms, 32 k-points, further k-points of its own for the field's response): 4 s on one H100 GPU.", "phono3py and FourPhonon, phonon Boltzmann transport with three-phonon scattering and randomly sampled four-phonon processes, after a fit of force constants to given forces (20 atoms, 315 three-phonon q-points): 6.6 min on 16 vCPUs (AMD EPYC).", "Together these used 7.8 vCPU-hours and 4 s of an H100."]}}